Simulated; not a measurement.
{"formula": "Ba2CuPaS5", "space_group": "Cmc2_1", "property": "orbital make-up of the electronic states", "method": {"name": "r²SCAN+rVV10, with Löwdin's projections of the states", "program": "our DFT code", "known_error": "In our tests on 61 crystals, our DFT code and VASP agreed within 0.05 eV on a centre and 1 point on a share nine times in ten, but another choice of orbitals often changes a share by 10 to 60% of itself, and typically moves a centre by 0.1 eV, or by 0.3 for an early metal's d and 0.7 for a metal's p."}, "notes": ["Our DFT code projects the states on free atoms' orbitals, made orthogonal by Löwdin's method, and our own script averages over energy, so counts and shares are approximate.", "A shell's centre is the mean energy of the middle 80% of its filled states, over all its element's atoms, and its marks are the means around their 10% and 90% points. Its count includes its share of the bonds, so a formally empty shell has one too.", "Energies are from the valence-band top, and states are counted down to −12 eV, or −17 for Ba 5p, Pa 6d and S 3p. A shell may have gaps between its marks, so its centre is a mean and needn't be a level. Weight in a distant band can pull a mark far out, and the centre too.", "In reality the 5f states of Pa are much changed by spin–orbit coupling and by correlation, which are left out, so their figures are only a rough guide.", "The shares of the highest filled and the lowest empty state are means over any states that are degenerate with them. Those within 0.3 eV can differ, since a flatter band nearby can outweigh that state.", "The rest of the states lies in shells that aren't named, such as most elements' outer s, or in no orbital, as between the atoms. Most metals' empty p shells aren't projected on, so their neighbours' counts and shares take in part of that weight.", "The empty d shell of Ba is projected on for the shares, and not for the counts.", "The d shells of Ba and Pa are wide enough to take in part of the neighbours' states, so their weight in the filled states can be too high.", "These states are calculated without spin–orbit coupling, which would split Ba 5p.", "The remaining notes are on the crystal's structure and ground state.", "Few compounds of Pa have been made, so a missing competing phase is likelier than usual.", "r²SCAN+rVV10 puts Cu's and Ag's filled d levels too high, so such a compound's gap is typically 0.6 to 1.1 eV too narrow, and can close.", "With spin–orbit coupling a gap in r²SCAN+rVV10 is usually too narrow, so it needn't be nearer the real one than the gap without."], "values": {"filled_shells": {"Ba 5p": {"electrons_per_atom": 6.0, "centre_eV": -12.65, "lower_mark_eV": -13.5, "upper_mark_eV": -11.4}, "Cu 3d": {"electrons_per_atom": 9.7, "centre_eV": -1.96, "lower_mark_eV": -3.5, "upper_mark_eV": -0.6}, "Pa 6d": {"electrons_per_atom": 2.8, "centre_eV": null, "lower_mark_eV": null, "upper_mark_eV": -2.1}, "Pa 5f": {"electrons_per_atom": 1.7, "centre_eV": -2.07, "lower_mark_eV": -3.7, "upper_mark_eV": -0.6}, "S 3p": {"electrons_per_atom": 4.8, "centre_eV": -2.78, "lower_mark_eV": -4.4, "upper_mark_eV": -1.0}}, "shares_within_0.3_eV_of_the_valence_band_top_percent": {"S 3p": 47, "Cu 3d": 35, "Pa 5f": 9, "Pa 6d": 4, "Ba 5d": 3, "the rest": 3}, "shares_within_0.3_eV_of_the_conduction_band_bottom_percent": {"Pa 5f": 89, "Pa 6d": 4, "Ba 5d": 2, "S 3p": 2, "Cu 3d": 1, "the rest": 2}, "shares_of_the_highest_filled_state_percent": {"S 3p": 48, "Cu 3d": 31, "Pa 5f": 12, "Pa 6d": 5, "Ba 5d": 2, "the rest": 3}, "shares_of_the_lowest_empty_state_percent": {"Pa 5f": 95, "Ba 5d": 2, "S 3p": 1, "the rest": 2}}, "structure": {"cell": {"a": 4.11, "b": 17.408, "c": 12.829}, "sites": [["Ba", "4a", 0, 0.1128, 0], ["Ba", "4a", 0, 0.1161, 0.3563], ["Cu", "4a", 0, 0.4362, 0.2668], ["Pa", "4a", 0, 0.1908, 0.6721], ["S", "4a", 0, 0.0441, 0.6763], ["S", "4a", 0, 0.3018, 0.0339], ["S", "4a", 0, 0.3059, 0.312], ["S", "4a", 0, 0.3399, 0.677], ["S", "4a", 0, 0.5001, 0.421]], "relaxed_in": "r²SCAN+rVV10", "starting_structure": "a calculated one from the Alexandria database"}, "ground_state": {"method": "r²SCAN+rVV10", "program": "our DFT code", "energy_above_hull_meV_per_atom": 0, "magnetic_order": "none"}, "notes_on_the_results": {"notes": ["Part of Pa 6d lies far down, among the s bands, which pull its lower mark down to −13.1 eV, and can pull its centre too, which comes out at −5.25 eV, so neither is given as a value.", "The highest energy at which Ba 5p holds most of the states is −12.29 eV, with no empty range between that and the next filled states."]}, "run_times": {"this_property": ["Our DFT code, r²SCAN+rVV10 single point with density of states, 2 runs (18 atoms, 147 k-points, 980-point k-mesh for the density of states): 2.4 to 2.6 min each on 16 vCPUs (AMD EPYC).", "Of these, the runs added for the analysis of the shells (methods run: r²SCAN+rVV10) used 38 vCPU-minutes.", "Of these, the runs added for the analysis of the band edges (methods run: r²SCAN+rVV10) used 41 vCPU-minutes.", "A calculation may also rest on runs that weren't added for it."]}}